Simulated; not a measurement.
{"formula": "TiTa2Al", "space_group": "P4/mmm", "property": "plasma frequency and Fermi velocity", "method": {"name": "r²SCAN", "program": "The DFT code and BoltzTraP2 26.3.1", "known_error": "In our tests on 28 metals, its plasma frequencies missed the measured ones by 13% in the median and were mostly too high, most of all in the magnets Fe and FeSn, at 1.7 and 2.6 times the measured."}, "notes": ["BoltzTraP2 interpolated the bands from 273 irreducible k-points. The sums over the Fermi surface are at 300 K, without spin–orbit coupling. The plasma frequency is Drude's, unscreened. All electrons are taken to have one mean free path λ, which isn't calculated. Correlations that make electrons heavier are left out."], "values": {"plasma_frequency_eV": 4.05, "rms_fermi_velocity_1e5_m_per_s": 3.28, "resistivity_times_mean_free_path_1e-16_ohm_m2": 10.9, "lowest_plasma_frequency_eV": 3.5, "highest_plasma_frequency_eV": 4.3, "resistivity_times_mean_free_path_along_best_axis_1e-16_ohm_m2": 10.3, "resistivity_times_mean_free_path_along_worst_axis_1e-16_ohm_m2": 12.4}, "structure": {"cell": {"a": 3.923, "c": 4.439}, "sites": [["Ti", "1a", 0, 0, 0], ["Ta", "2e", 0, 0.5, 0.5], ["Al", "1c", 0.5, 0.5, 0]], "relaxed_in": "r²SCAN", "starting_structure": "a calculated one from the Alexandria database"}, "ground_state": {"method": "r²SCAN", "program": "dft", "energy_above_hull_meV_per_atom": 72, "magnetic_order": "none"}, "notes_on_the_results": {"notes": ["The plasma frequency is 4.30 eV in the ab plane and 3.50 along c, with a root mean square of 4.05. On their own k-mesh, these sums have 1.00 states per eV and atom at the Fermi level.", "The resistivity times λ is 10.3 × 10⁻¹⁶ Ω m² in the ab plane and 12.4 along c, with a harmonic mean of 10.9."]}, "run_times": {"this_property": ["r²SCAN single point with band energies, 3 runs (4 atoms, 588 k-points): from 8 s (bands at 112 k-points) to 9 s (bands at 320 k-points) on 4 vCPUs (AMD EPYC), summing to 25 s.", "BoltzTraP2, band interpolation and Boltzmann transport, 2 runs (4 atoms, 4 bands): 5 s (112 irreducible k-points) and 6 s (273 irreducible k-points) on 4 vCPUs (AMD EPYC).", "Together these used 2.4 vCPU-minutes."]}}